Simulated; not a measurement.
{"formula": "AuSn4", "space_group": "Ccce", "property": "relaxed structure and ground state", "method": {"name": "r²SCAN+D3", "program": "dft", "in_general": "The crystal is relaxed with density functional theory in a plane-wave PAW code, using r²SCAN+D3, with spin. That is r²SCAN, a meta-GGA functional, with the D3(BJ) correction for dispersion forces. DFT starts from a learned potential's guess (PET-MAD or PET-OMat) where that lies near the starting structure, and from the starting structure too where the guess goes far. A few collinear magnetic orders are tried wherever a moment survives, and the relaxation keeps the starting symmetry unless such an order lowers it. All this is at 0 K, for perfectly ordered crystals, without zero-point energy, spin–orbit coupling or a Hubbard U. D3 adds an attraction between pairs of atoms, whose strength goes by their elements and their numbers of neighbours. It is used with Becke–Johnson damping and without its three-body term. D4 has one, but its pair terms differ too, since they depend on charges and have other fitted numbers. In the binding between layers, chains or molecules, that difference outweighed the triples in about half of 38 crystals that we compared. For some elements the pairs' strength can change abruptly with the number of neighbours, which put steps of up to 75 meV per atom in the energies of their measured crystals as we scaled the cells. Such steps turned up with Cr, Mn, Fe, Co, Ni, Ge, Mo, Tc, Ru, Pd, In, Sn, W, Re, Tl and Pb, though seldom with some of them.", "caveats": ["Grey tin, the reference for Sn, really lies about 0.02 eV per atom below white tin, the metal (Mehl et al., arXiv:2010.07168), and r²SCAN makes that 0.13. So a metal's formation energy can be about 0.1 eV too high for each Sn atom, as our fit to measured intermetallics also finds, with a wide scatter. That changes its energy above competing phases only as far as elemental Sn is one of those competing phases."]}, "notes": ["Grey tin, the reference for Sn, really lies about 0.02 eV per atom below white tin, the metal (Mehl et al., arXiv:2010.07168), and r²SCAN makes that 0.13. So a metal's formation energy can be about 0.1 eV too high for each Sn atom, as our fit to measured intermetallics also finds, with a wide scatter. That changes its energy above competing phases only as far as elemental Sn is one of those competing phases.", "The dispersion term of r²SCAN+D3 can change abruptly with an atom's number of neighbours. As we scaled measured crystals' cells, this put steps of up to 6 meV per atom in the energies of some with Sn. We didn't check this crystal or its elements' references for such a step. One could make its cell and energy wrong."], "structure": {"origin_choice": 2, "cell": {"a": 6.533, "b": 11.772, "c": 6.493}, "sites": [["Au", "4a", 0, 0.25, 0.25], ["Sn", "16i", 0.1639, 0.1188, 0.585]], "relaxed_in": "r²SCAN+D3", "starting_structure": "a calculated one from the Materials Project", "before_relaxation": {"space_group": "Ccce", "origin_choice": 2, "cell": {"a": 6.494, "b": 11.966, "c": 6.567}, "sites": [["Au", "4a", 0, 0.25, 0.25], ["Sn", "16i", 0.1645, 0.119, 0.5827]]}}, "values": {"volume_Å3_per_atom": 24.96, "density_g_per_cm3": 8.94, "formation_energy_eV_per_atom": 0.003, "band_gap_eV": 0.0, "magnetic_order": "none"}, "measured": ["Measured at an unlisted temperature, in space group Aea2: a = 6.512 Å, b = 6.516 Å and c = 11.707 Å (Journal of the Less Common Metals, 1984; COD 1510307). The relaxed volume is 0.5% larger. The relaxed crystal is more symmetric than the measured one: its cell's shape differs by strains of up to 0.5%, and its atoms are displaced by up to 0.09 Å."], "notes_on_the_results": {"notes": ["Relaxed AuSn₄: space group Ccce, 10 atoms in the primitive cell, 24.96 Å³ per atom, 8.94 g/cm³", "Neighbours: Au has 8 Sn (4 at 2.87 and 4 at 2.89 Å) [square antiprism]. Sn has 2 Au at 2.87 and 2.89 Å and 7 Sn (2 at 3.01 to 3.03 and 5 at 3.44 to 3.47 Å).", "Formation energy: 0.003 eV per atom, from fcc Au (space group Fm-3m) and grey Sn (space group Fd-3m).", "Magnetism: no moments survive from a start with parallel spins.", "Band gap (r²SCAN+D3): none, so it is a metal. The density of states at the Fermi level, averaged over about 0.1 eV, is 0.41 per eV per atom."]}, "run_times": {"this_calculation": ["The learned potential PET-MAD, first guess at the structure, which DFT may not use (10 atoms): 12 s on 4 vCPUs (AMD EPYC).", "r²SCAN+D3 single point, 4 runs (10 atoms): from 8 s (128 k-points, light settings) to 25 s (360 k-points) on 4 vCPUs (Intel Xeon), summing to 57 s.", "r²SCAN+D3 relaxation, 2 runs (10 atoms): 8 s (144 k-points, 7 steps) and 11 s (360 k-points, 5 steps) on 16 vCPUs (AMD EPYC).", "r²SCAN+D3 single point with band energies (10 atoms, 180 k-points, bands at 166 k-points): 10 s on 16 vCPUs (AMD EPYC).", "s-dftd3, D3 dispersion energies at several volumes (10 atoms): 1 s on 4 vCPUs (AMD EPYC).", "Together these used 12 vCPU-minutes."]}}